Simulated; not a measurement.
{"series": "Substitutional Cr at the 90° Shockley partial (double period) in diamond-cubic elements", "what_changes": "the host", "about": "These values are gathered from the members' own records, and the series may have further members that aren't given here. A pair of members is compared in the methods that have both. The methods disagree on it if two put it in opposite orders, each by more than any stated margin, and it's otherwise too close to tell if one is within that margin. Signs are counted likewise. A percentage is null where the mean size is within the margin. Agreement between methods doesn't show that they're right.", "quantities": [{"quantity": "the binding energy at the best place found, with the Fermi level at mid-gap unless a note says otherwise, in eV (positive for attraction)", "methods_and_checks": ["Plane-wave PAW DFT, on periodic arrays of dislocations 1 to 4 nm apart. r²SCAN relaxed the structures, and the other methods are single points. This kind of calculation missed its small check against measurements. In Si, r²SCAN binds neutral O 44% and neutral B 90% more strongly than measured, and neutral Au 53% more weakly, though measurements average over sites. A weaker check of sites, mostly against images of nitride alloys, passed with 9 of 10: in eight cases in GaN, AlN and diamond (four from one experiment) r²SCAN puts the solute on the observed side of the core, as its size alone would, and in GaN it picks the dislocation that gathers more Al, but not the one that gathers more Mg. Binding energies in other hosts, and the charge levels, are unchecked."], "members": [{"member": "Si", "note": "Its charge is −1 at the core and 0 in the perfect crystal.", "r²SCAN": 0.74, "HSE06": 0.86, "dielectric-dependent r²SCAN hybrid": 0.78}, {"member": "Ge", "note": "Its charge is −1 at the core and −1 in the perfect crystal. Its record lists doubts.", "r²SCAN": 1.12, "HSE06": 1.21, "dielectric-dependent r²SCAN hybrid": 1.11}], "agreement": {"margin": 0.03, "all methods": {"on_each_member's_sign": {"agree": 2, "disagree": 0}, "on_each_pair's_order": {"agree": 1, "disagree": 0}}, "HSE06 against r²SCAN": {"on_each_member's_sign": {"agree": 2, "disagree": 0}, "on_each_pair's_order": {"agree": 1, "disagree": 0}, "mean_difference": 0.105, "mean_absolute_difference_as_percent_of_the_mean_size": 11.3, "mean_absolute_difference_in_changes_between_members_as_percent_of_their_mean_size": 7.9}, "dielectric-dependent r²SCAN hybrid against r²SCAN": {"on_each_member's_sign": {"agree": 2, "disagree": 0}, "on_each_pair's_order": {"agree": 1, "disagree": 0}, "mean_difference": 0.015, "mean_absolute_difference_as_percent_of_the_mean_size": 2.7, "mean_absolute_difference_in_changes_between_members_as_percent_of_their_mean_size": 13.2}}}]}